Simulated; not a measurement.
{"subject": "Diffusion of one Co adatom on Cu(100) with Si in a quarter of its top layer", "series": ["Adatoms on Cu(100) with Si in a quarter of its top layer, in which the adatom changes", "Co adatoms on Cu(100), with a solute in a quarter of its top layer, in which the solute changes"], "substrate": "The cell has Cu₇₆Si₄ and one adatom, in 10.07 × 10.07 Å at 90°, and is 22.6 Å high. It was cut from the fcc crystal (a = 3.561 Å in r²SCAN+rVV10), with close-packed rows along x, and its lowest 32 atoms are held. The added element's arrangement is a chosen model, p(2×2), and wasn't compared with others, such as mixed, clustered or misfitted ones. The clean slab was relaxed in each semilocal method, also from one random shake, which found nothing lower by over 0.02 eV. No other reconstruction was tried, whatever the real face does.", "method": {"r²SCAN+rVV10": "Plane-wave PAW in the DFT code, with a cutoff of 510 eV (the middle of a smooth one), 3 × 3 k-points centred on Γ, Gaussian smearing of 0.15 eV extrapolated to zero, and a dipole correction. Spin is collinear, with a free moment. Each site and saddle is converged to 0.03 eV/Å on DFT's own forces, and each saddle's DFT curvature along its path is negative or nearly zero, unless a doubt says otherwise. Forces had an SCF tolerance of 1e-6 eV an atom, which is looser than the default. Each energy had the default, and the program's search for lower electronic states.", "PBEsol": "Converged in the same way at its own lattice constant (+0.1%), with a cutoff of 420 eV. Its points began at r²SCAN+rVV10's, and it had no search of its own for other sites or paths.", "RPBE": "Converged in the same way at its own lattice constant (+3.2%), with a cutoff of 420 eV. Its points began at r²SCAN+rVV10's, and it had no search of its own for other sites or paths.", "search": "The learned potential PET-OMat-S v1.0.0, corrected to this case's 24 r²SCAN+rVV10 points, proposed the structures. From 9 unlike places it found 1 site and traced 2 paths between sites, and 5 exchanges with one surface atom, of which DFT followed the lowest if it came within about 0.6 eV of the hops. Every energy here is DFT's, but which sites a saddle joins, and the stability of each point in other directions, rest on that corrected potential.", "left_out": "The energies have no zero-point or thermal part, and no spin–orbit coupling. The cell is neutral, and the surface has no defects but those named."}, "known_errors": ["No measurement on a strained, capped, alloyed or partly covered metal was compared. Against 87 measured barriers on flat faces, mostly of metals, r²SCAN+rVV10's median error is 26% (0.08 eV), more often too high than too low, which misses our mark of 20%. Between cases that share an adatom or a substrate and differ by over 0.1 eV, it has the right order in 169 of 186 pairs, with a mean error of 47% of the mean difference. The measurements have errors too, and those of different laboratories sometimes differ severalfold. On the 67 that all three have, the median errors are 25% in r²SCAN+rVV10, 26% in PBEsol and 19% in RPBE.", "Against 26 measured adsorption energies of metal atoms, nearly all on metals, r²SCAN+rVV10's median error is 26% (0.53 eV; always guessing the measured median gives 15%), and it binds too strongly in 21. That misses our mark of 10%.", "A harder search from other starts, begun on another potential, was made for 24 random cases of this sort. It changed none of 31 barriers by over 0.03 eV, and 2 more had a value in only one of the searches. Rearranged structures are only met by chance, and it met one over 0.1 eV below the usual search's lowest in 1 of those cases. In one its lowest site was 1.6 eV (20%) higher.", "In 15 random cases on flat metals, two more layers with a finer k-mesh and more vacuum changed barriers by a mean of 0.01 eV (2% of their mean size) and at most 0.03 eV, and adsorption energies by a mean of 0.04 eV (1% or less of their mean size) and at most 0.14 eV. In 1 case the larger cell gave no barrier. In one more the two cells' lowest sites were unlike structures, 2.8 eV apart.", "In 11 random cases on flat metals, a wider cell changed barriers by a mean of 0.01 eV (3% of their mean size) and at most 0.07 eV, and adsorption energies by a mean of 0.04 eV (1% of their mean size) and at most 0.11 eV. In one more the two cells' lowest sites were unlike structures, 1.1 eV apart."], "meanings": "An adsorption energy is from the clean slab and the free atom, and is negative where the atom binds. A barrier for hopping is the highest saddle on the lowest route that was found from the adatom's lowest site to a copy of it, less that site's energy. A structure counts as rearranged, and not as a site, if an atom of the slab has left its place, or if the adatom lies over 2 Å below where it would touch the slab from above (by covalent radii). In an exchange the adatom takes a surface atom's place, and that atom becomes the adatom. Its barrier also counts from the lowest site.", "doubts": ["Some of these results are doubtful; see the notes after them."], "energies_eV": {"barrier for hopping, in the easiest direction": {"r²SCAN+rVV10": 0.947, "PBEsol": 1.348, "RPBE": 1.078}, "barrier for exchange with a surface atom": {"r²SCAN+rVV10": 0.31, "PBEsol": 0.12, "RPBE": 0.045}, "adsorption energy": {"r²SCAN+rVV10": -3.476, "PBEsol": -4.047, "RPBE": -2.919}, "adsorption energy in the rearranged structure": {"r²SCAN+rVV10": -3.723}}, "agreement_between_methods": ["The barrier for hopping spans 0.401 eV among these 3 methods, or 36% of their mean size.", "The adsorption energy spans 1.128 eV among these 3 methods, or 32% of their mean size.", "Of the easiest hop and exchange, exchange is lower in r²SCAN+rVV10, PBEsol and RPBE.", "They agree on the sign of each energy that more than one of them gives."], "rates_per_second": {"about": "At 25, 100, 250 and 400 °C, for crossing one copy of that saddle from the site that its barrier counts from, by transition-state theory with no tunnelling or recrossing. Every method takes r²SCAN+rVV10's prefactors, which treat the adatom alone, on a held slab, as a quantum harmonic oscillator. The prefactors haven't been checked against measurements, and an error of 0.1 eV in a barrier changes a rate 49-fold at 25 °C and 5.6-fold at 400 °C.", "hopping, in the easiest direction": {"prefactor": "5.2e12, 5.1e12, 5.1e12, 5.1e12 (from vibrations of 4.4, 4.4 and 5.6 THz at the site, and 3.7 and 5.8 THz across the saddle)", "r²SCAN+rVV10": "5.1e-4, 8.3e-1, 3.8e3, 4.1e5", "PBEsol": "8.5e-11, 3.2e-6, 5.3e-1, 4.1e2", "RPBE": "3.1e-6, 1.4e-2, 2.1e2, 4.3e4", "fastest_over_slowest": "6.0e6, 2.6e5, 7.3e3, 1.0e3"}, "exchange with a surface atom": {"prefactor": "5.2e12, 5.1e12, 5.1e12, 5.1e12 (assumed to be that for hopping in the easiest direction, so these rates may be tenfold off or more)", "note": "The barrier is under 3 kT from 25 °C in RPBE, and from 250 °C in PBEsol. The motion is then no longer by separate hops, and the rate is only a scale.", "r²SCAN+rVV10": "3.0e7, 3.3e8, 5.3e9, 2.4e10", "PBEsol": "4.9e10, 1.2e11, 3.6e11, 6.4e11", "RPBE": "9.0e11, 1.3e12, 1.9e12, 2.3e12", "fastest_over_slowest": "3.0e4, 3.8e3, 3.6e2, 96"}}, "routes_in_r²SCAN+rVV10": {"barrier for hopping, in the easiest direction": "Routes of this height span the whole plane. On the corrected potential one of them has 2 moves, of 2.3 and 2.7 Å, and advances by (5.0, 0.0) Å.", "barrier for exchange with a surface atom": "On the corrected potential the Si atom that is pushed out ends 3.3 Å from where the adatom was."}, "sites_and_saddles_in_r²SCAN+rVV10": {"lowest site": {"place": "0.2 Å from a fourfold hollow", "nearest_neighbours_A": "1 Si at 2.27, 2 Cu at 2.39, 1 Cu at 2.46", "height_over_the_clean_slab's_outermost_atom_A": 1.47, "most_displaced_atom_of_the_slab": "Cu, by 0.14 Å", "adatom's_Bader_charge_e": 0.04, "adatom's_Hirshfeld_moment_muB": 2.02, "cell's_moment_muB": 2.03, "change_in_the_work_function_eV": -0.3, "atoms_around_the_adatom_A": "Co 0.00 0.00 0.00; Si 1.21 1.21 -1.49; Cu 1.16 -1.52 -1.44; Cu -1.52 1.16 -1.44; Cu -1.39 -1.39 -1.48; Cu -0.12 -0.12 -3.23; Cu 2.37 -0.13 -3.23; Cu -0.13 2.37 -3.23; Cu 1.13 3.68 -1.47; Cu 3.68 1.13 -1.47; Cu 3.65 -1.39 -1.52; Cu -1.39 3.66 -1.52"}, "saddle of the hop": {"energy_over_the_lowest_site_eV": 0.947, "place": "a bridge", "nearest_neighbours_A": "1 Cu at 2.31, 1 Cu at 2.33", "height_over_the_clean_slab's_outermost_atom_A": 1.81, "most_displaced_atom_of_the_slab": "Cu, by 0.10 Å", "adatom's_Bader_charge_e": 0.21, "adatom's_Hirshfeld_moment_muB": 2.18, "cell's_moment_muB": 2.29, "change_in_the_work_function_eV": -0.42, "adatom's_rough_share_of_the_motion_along_the_path": 0.94, "atoms_around_the_adatom_A": "Co 0.00 0.00 0.00; Cu -1.21 0.00 -1.96; Cu 1.41 0.00 -1.85; Cu -1.14 -2.47 -1.75; Cu -1.14 2.47 -1.75; Si 1.37 -2.50 -1.84; Si 1.37 2.50 -1.84; Cu 0.11 -1.27 -3.64; Cu 0.11 1.27 -3.64; Cu -3.68 0.00 -1.82"}, "saddle of the exchange": {"energy_over_the_lowest_site_eV": 0.31, "nearest_neighbours_A": "1 Si at 2.19, 2 Cu at 2.31, 1 Cu at 2.60, 1 Cu at 2.65", "height_over_the_clean_slab's_outermost_atom_A": 0.88, "most_displaced_atom_of_the_slab": "Si, by 1.15 Å, with its neighbours 1 Co at 2.19, 2 Cu at 2.25, 1 Cu at 2.39, 1 Cu at 2.43 Å", "adatom's_Bader_charge_e": -0.03, "adatom's_Hirshfeld_moment_muB": 1.9, "cell's_moment_muB": 1.89, "change_in_the_work_function_eV": 0.01, "adatom's_rough_share_of_the_motion_along_the_path": 0.52, "atoms_around_the_adatom_A": "Co 0.00 0.00 0.00; Si 1.51 1.51 -0.47; Cu 0.80 -1.97 -0.91; Cu -1.97 0.80 -0.91; Cu -1.73 -1.73 -0.89; Cu -0.46 -0.46 -2.57; Cu -0.42 2.01 -2.53; Cu 2.01 -0.42 -2.53; Cu 3.56 0.64 -0.80; Cu 0.64 3.56 -0.80; Cu -1.82 3.29 -0.93; Cu 3.29 -1.82 -0.93; Cu 2.04 2.04 -2.73; Cu -0.50 -3.00 -2.72; Cu -3.00 -0.50 -2.72"}, "end of the exchange": {"nearest_neighbours_A": "1 Si at 2.19, 1 Cu at 2.46, 2 Cu at 2.50, 2 Cu at 2.51, 1 Cu at 2.63, 2 Cu at 2.75", "height_over_the_clean_slab's_outermost_atom_A": 0.03, "most_displaced_atom_of_the_slab": "Si, by 2.13 Å, with its neighbours 1 Co at 2.19, 2 Cu at 2.29, 1 Cu at 2.33 Å", "place": "in the place of the atom that it pushed out", "adatom's_Bader_charge_e": -0.06, "adatom's_Hirshfeld_moment_muB": 1.71, "cell's_moment_muB": 1.72, "change_in_the_work_function_eV": 0.13, "atoms_around_the_adatom_A": "Co 0.00 0.00 0.00; Si 1.26 1.26 1.27; Cu -1.16 -1.16 -1.84; Cu -2.49 0.11 -0.06; Cu 0.11 -2.49 -0.06; Cu -1.13 1.35 -1.79; Cu 1.35 -1.13 -1.79; Cu 1.36 1.36 -1.78; Cu 0.05 2.75 0.02; Cu 2.75 0.05 0.02; Cu -2.38 -2.38 -0.09; Cu -2.41 2.60 -0.09; Cu 2.60 -2.41 -0.09; Cu 0.11 0.11 -3.62; Cu 2.64 2.64 -0.01"}, "rearranged structure": {"energy_over_the_lowest_site_eV": -0.247, "nearest_neighbours_A": "1 Si at 2.39, 1 Cu at 2.49, 4 Cu at 2.51, 1 Cu at 2.55, 1 Cu at 2.57", "height_over_the_clean_slab's_outermost_atom_A": -0.01, "most_displaced_atom_of_the_slab": "Cu, by 2.43 Å, with its neighbours 1 Si at 2.25, 1 Cu at 2.45, 1 Cu at 2.49, 1 Cu at 2.50, 1 Co at 2.51, 1 Cu at 2.52, 1 Cu at 2.59, 2 Cu at 2.76 Å", "adatom's_Bader_charge_e": 0.18, "adatom's_Hirshfeld_moment_muB": 1.91, "cell's_moment_muB": 1.93, "change_in_the_work_function_eV": 0.13, "atoms_around_the_adatom_A": "Co 0.00 0.00 0.00; Si -2.39 0.01 -0.09; Cu 0.10 2.49 -0.04; Cu 2.51 0.10 0.02; Cu 0.07 -2.51 -0.05; Cu -1.17 1.27 -1.82; Cu -1.18 -1.27 -1.82; Cu 1.35 -1.26 -1.75; Cu 1.34 1.25 -1.80; Cu -2.41 -2.52 -0.01; Cu -2.43 2.51 -0.01; Cu 0.09 -0.01 -3.58; Cu 2.58 2.59 -0.03; Cu 2.54 -2.65 0.06"}}, "clean_surface": {"work_function_eV": {"r²SCAN+rVV10": 4.64, "PBEsol": 4.64, "RPBE": 4.36}, "top_layer's_d_band_centre_from_the_Fermi_level_eV": {"r²SCAN+rVV10": {"Cu": -2.78}}}, "free_atom": {"moment_muB": {"r²SCAN+rVV10": 3.0, "PBEsol": 3.0, "RPBE": 3.0}}, "notes_on_the_results": {"doubts": ["The search met a structure in which the atom has gone beneath the surface, or displaced or reacted with its atoms, and which is 0.25 eV lower in r²SCAN+rVV10. So any barriers are those of a metastable adatom, and the barrier to that structure, which wasn't calculated, may be lower."]}, "run_times": ["r²SCAN+rVV10 relaxation of a bulk metal in the DFT code (1 atoms): 8 s on 8 vCPUs (AMD EPYC).", "r²SCAN+rVV10 relaxation of a clean slab (80 atoms): 371 s on 16 vCPUs (AMD EPYC).", "search for sites and paths on the learned potential PET-OMat-S v1.0.0 (81 atoms): 202 s on 8 vCPUs (AMD EPYC).", "r²SCAN+rVV10 single points that steer the search in the DFT code, 6 runs (81 atoms): 330 to 912 s each on 16 vCPUs (AMD EPYC, AMD EPYC 9755, Intel Xeon, Intel Xeon 6975P-C).", "search for sites and paths on the learned potential PET-OMat-S v1.0.0, corrected to the DFT points so far, 2 runs (81 atoms): 191 to 280 s each on 8 vCPUs (AMD EPYC).", "r²SCAN+rVV10 points that settle a minimum, and its search for lower states, in the DFT code, 3 runs (81 atoms): 1,062 to 1,935 s each on 16 vCPUs (Intel Xeon, Intel Xeon 6975P-C, Intel Xeon Platinum 8488C).", "r²SCAN+rVV10 points that settle a saddle, and its search for lower states, in the DFT code, 2 runs (81 atoms): 1,320 to 4,987 s each on 16 vCPUs (Intel Xeon).", "r²SCAN+rVV10 single point of a clean slab, with the search for lower states, in the DFT code (80 atoms): 967 s on 16 vCPUs (Intel Xeon).", "r²SCAN+rVV10 states of a free atom in the DFT code (1 atoms): 152 s on 8 vCPUs (AMD EPYC).", "r²SCAN+rVV10 single points for the adatom's vibrations in the DFT code, 2 runs (81 atoms): 1,720 to 2,018 s each on 16 vCPUs (Intel Xeon).", "PBEsol relaxation of a bulk metal in the DFT code (1 atoms): 7 s on 8 vCPUs (AMD EPYC).", "PBEsol relaxation of a clean slab, 2 runs (80 atoms): 21 to 216 s each on 16 vCPUs (AMD EPYC).", "PBEsol single point of a clean slab, with the search for lower states, in the DFT code (80 atoms): 249 s on 16 vCPUs (AMD EPYC).", "PBEsol states of a free atom in the DFT code (1 atoms): 26 s on 8 vCPUs (AMD EPYC).", "PBEsol points that settle a minimum, and its search for lower states, in the DFT code (81 atoms): 420 s on 16 vCPUs (Intel Xeon).", "PBEsol points that settle a saddle, and its search for lower states, in the DFT code, 2 runs (81 atoms): 526 to 817 s each on 16 vCPUs (AMD EPYC, AMD EPYC 9755).", "RPBE relaxation of a bulk metal in the DFT code (1 atoms): 6 s on 8 vCPUs (AMD EPYC).", "RPBE relaxation of a clean slab, 2 runs (80 atoms): 19 to 219 s each on 16 vCPUs (AMD EPYC).", "RPBE single point of a clean slab, with the search for lower states, in the DFT code (80 atoms): 231 s on 16 vCPUs (AMD EPYC).", "RPBE states of a free atom in the DFT code (1 atoms): 30 s on 8 vCPUs (AMD EPYC).", "RPBE points that settle a minimum, and its search for lower states, in the DFT code (81 atoms): 682 s on 16 vCPUs (Intel Xeon 6975P-C).", "RPBE points that settle a saddle, and its search for lower states, in the DFT code, 2 runs (81 atoms): 965 to 1,094 s each on 16 vCPUs (Intel Xeon)."]}